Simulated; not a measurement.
{"formula": "CaAgBi", "space_group": "P6_3mc", "property": "point defect", "of": {"defect": "interstitial H"}, "method": {"name": "HSE06 supercell at one k-point, with the atoms held where r²SCAN+rVV10 left them after a search in PBEsol, and corrected for its size", "program": "VASP 6.6.1, with our DFT code for the band gap and the permittivities, and pydefect 0.10.1 for the correction", "known_error": "Hydrogen's levels were 0.09 eV from measured ones on average in eight semiconductors; those tests had no host whose gap r²SCAN closes."}, "notes": ["A shallow level's depth isn't the hybrid's own, since the model takes its mass and permittivity from the study in r²SCAN."], "caution": "Some of these results are doubtful; see the notes after them.", "values": {"host_band_gap_eV": 0.13, "stable_charges": [0, -1], "transition_levels": [{"charges": "0/-1", "above_valence_band_eV": 0.0, "below_conduction_band_eV": 0.13, "kind": "shallow acceptor"}]}, "structure": {"cell": {"a": 4.826, "c": 7.761}, "sites": [["Ca", "2a", 0, 0, 0], ["Ag", "2b", "1/3", "2/3", 0.1828], ["Bi", "2b", "1/3", "2/3", 0.7842]], "relaxed_in": "r²SCAN+rVV10", "starting_structure": "a calculated one from the Materials Project"}, "ground_state": {"method": "r²SCAN+rVV10", "program": "our DFT code", "energy_above_hull_meV_per_atom": 0, "magnetic_order": "none"}, "notes_on_the_results": {"notes": ["Charges from +1 to −1 were calculated, in a supercell of 48 atoms whose images lie 9.7 Å apart. There, at one mean-value k-point, away from Γ, VASP relaxed ten defect structures with PBEsol, and then, with r²SCAN+rVV10, the best at each charge that the defect held. A relaxation stops, often at its first step in the second functional, once it is predicted to gain under 4 meV more in the first or 8 meV in the second, and that gain is counted. One that runs out of steps may have up to 50 meV left. The size correction (after Kumagai and Oba) uses a static permittivity of 27 to 34 by axis, from our DFT code's perturbation theory with r²SCAN. That functional gives this crystal a direct gap of only 0.12 eV, so the permittivity is a rough one, from a coarse k-mesh that avoids the points of high symmetry.", "VASP then ran HSE06 on two of the defect's structures and on the perfect cell, with the atoms held. Those are the states that were stable in r²SCAN or might become so, and the hybrid hasn't tested any other charge. The valence-band top is the perfect cell's highest level, moved by r²SCAN's step from its k-point to the true top, and the gap of 0.1 eV is HSE06's by our DFT code. Spin–orbit coupling is left out, and may narrow that gap by up to about 1 eV.", "As the Fermi level rises through the gap, the defect's charge goes from 0 to −1. (0/−1) is shallow: no deeper state of its hole was found, and a hydrogen-like model with a calculated band mass of 0.26 free-electron masses binds it by under 0.01 eV. No positive state was found to be stable in the gap.", "Counting from the valence-band top, the study from r²SCAN+rVV10's energies, in the same gap, has (0/−1) shallow, under 0.01 eV from the valence-band top by a hydrogen-like model.", "At a charge of −1, it has 1 Ag at 1.78 Å and 3 Ca at 2.37 to 2.39 Å, and one Bi atom has moved 0.8 Å away from it.", "Only its likeliest places were calculated, so a lower one may have been missed. With so narrow a gap in r²SCAN the bands are far from parabolic, so the band mass is rough, and so is a shallow level's depth. Only the nearest neighbours are listed, so longer bonds may be left out.", "The remaining notes are on the crystal's structure and ground state.", "In r²SCAN+rVV10, a gap as narrow as this crystal's is often half the real one, or less.", "Spin–orbit coupling takes the ground state's density of states at the Fermi level from 0.00 to 0.04 per eV per atom."]}, "run_times": {"this_property": ["Our DFT code, r²SCAN single point, 2 runs (6 atoms): 6 s (75 k-points) and 9 s (320 k-points) on 4 vCPUs (AMD EPYC).", "Our DFT code, r²SCAN single point with band energies, 6 runs (6 atoms): from 9 s (196 k-points, bands at 3 k-points) to 20 s (196 k-points, bands at 88 k-points) on 4 vCPUs (AMD EPYC), summing to 73 s.", "Our DFT code, HSE06 single point with band energies, 4 runs (6 atoms, 144 k-points): from 43 s (bands at 2 k-points) to 2.6 min (bands at 13 k-points) on 16 vCPUs (AMD EPYC), summing to 8.4 min.", "Our DFT code, r²SCAN DFPT permittivity and Born charges with their ground state (6 atoms, 75 k-points): 3.6 min on 4 vCPUs (AMD EPYC).", "Our DFT code, r²SCAN DFPT Γ-point phonons with their ground state (6 atoms, 75 k-points): 12 min on 4 vCPUs (AMD EPYC).", "pydefect, finite-size charge corrections, 11 runs: 2 to 3 s each on 4 vCPUs, summing to 30 s.", "Its runs, timed or not, include those on the perfect crystal, and the semilocal search for the defect's structures."]}}